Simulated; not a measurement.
{"formula": "Cs2NaCoH6", "space_group": "P-3m1", "property": "refractive index and optical absorption", "method": {"name": "r²SCAN by independent particles, moved to HSE06's gap, without excitons, local fields, phonons or spin–orbit coupling", "program": "dft"}, "notes": ["The onsets share the error of HSE06's gap. In our tests on eight compounds of Cr, Fe, Co or Ni without moments, HSE06's gap was always wider than the measured one, by 0.5 to 2.3 eV, about as much as it lay above plain r²SCAN's.", "The remaining notes are on the crystal's structure and ground state.", "The gap in r²SCAN is typically 20 to 30% too narrow, by our tests."], "caution": "Some of these results are doubtful; see the notes after them.", "values": {"refractive_index_at_long_wavelengths": 1.68, "electronic_permittivity": 2.81, "refractive_index_at_589_nm": 1.71, "refractive_index_at_589_nm_by_polarisation": {"across c": 1.71, "along c": 1.69}, "birefringence_at_long_wavelengths": 0.019, "birefringence_at_589_nm": 0.02, "abbe_number": 31, "onset_of_direct_absorption_at_1_per_μm_eV": 4.44, "onset_above_band_gap_eV": 0.23, "onset_of_direct_absorption_at_10_per_μm_eV": 5.96, "direct_absorption_at_589_nm_per_μm": 0, "efficiency_of_an_ideal_solar_cell_0.5_μm_thick_by_direct_absorption_percent": 0.0}, "structure": {"cell": {"a": 6.202, "c": 5.398}, "sites": [["Cs", "2d", "1/3", "2/3", 0.2899], ["Na", "1a", 0, 0, 0], ["Co", "1b", 0, 0, 0.5], ["H", "6i", 0.121, 0.879, 0.6622]], "relaxed_in": "r²SCAN", "starting_structure": "a calculated one from the Alexandria database"}, "ground_state": {"method": "r²SCAN", "program": "dft", "energy_above_hull_meV_per_atom": 0, "magnetic_order": "none"}, "notes_on_the_results": {"notes": ["The shift to HSE06's gap, of 1.84 eV, is probably set by d or f levels. It would then be false for the other transitions, and this spectrum far from the real one.", "Every transition is moved up by 1.84 eV, which makes the least direct gap 4.23 eV, as in HSE06. That is also its band gap, to within 0.02 eV.", "The transition across r²SCAN's least direct gap, at M, is forbidden or nearly so: its Kane energy 2|p|²/m is under 0.01 eV. The first transition at that point whose mean Kane energy is 1 eV or more lies 2.22 eV higher.", "The polarisations' onsets lie close together: their spread, from where one reaches 1 per μm to where all do, is 0.01 eV.", "Up to 11 eV, the mean ε₂, smoothed by 0.1 eV, has peaks of 0.20 at 4.6 eV, 6.7 at 6.7 eV and 2.4 at 9.6 eV.", "If this gap lies between the filled and the empty d levels of Co, HSE06 may overstate it, since in pyrite it sets such levels over 1 eV farther apart than GW does (Zhang and Jiang, 2021, Front. Chem. 9, 747972). The onsets would then be too high, and the index too low."], "on_the_method": {"known_error": "In our test on pyrite, in which so large a shift was set by d levels, this method put the edge of absorption over 1 eV too high."}}, "run_times": {"this_property": ["HSE06 single point with band energies (10 atoms, 80 k-points, bands at 4 k-points): 13 s on 16 vCPUs (AMD EPYC).", "r²SCAN single point with independent-particle optics (10 atoms, 150 k-points, 67 bands, k·p interpolation between the k-points): 17 s on 4 vCPUs (AMD EPYC).", "r²SCAN single point with independent-particle optics (10 atoms, 150 k-points, 1 k-point for the optics, 21 empty bands): 5 s on 4 vCPUs (AMD EPYC).", "Together these used 4.9 vCPU-minutes."]}}